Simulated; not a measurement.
{"formula": "Ag2SiTe3", "space_group": "Cmc2_1", "property": "orbital make-up of the electronic states", "method": {"name": "r²SCAN+rVV10, with Löwdin's projections of the states", "program": "our DFT code", "known_error": "In our tests on 61 crystals, our DFT code and VASP agreed within 0.05 eV on a centre and 1 point on a share nine times in ten, but another choice of orbitals often changes a share by 10 to 60% of itself, and typically moves a centre by 0.1 eV, or by 0.3 for an early metal's d and 0.7 for a metal's p."}, "notes": ["Our DFT code projects the states on free atoms' orbitals, made orthogonal by Löwdin's method, and our own script averages over energy, so counts and shares are approximate.", "A shell's centre is the mean energy of the middle 80% of its filled states, over all its element's atoms, and its marks are the means around their 10% and 90% points. Its count includes its share of the bonds, so a formally empty shell has one too.", "Energies are from the valence-band top, and states are counted down to −12 eV, or −17 for Si 3p, Te 5s and Te 5p. A shell may have gaps between its marks, so its centre is a mean and needn't be a level. Weight in a distant band can pull a mark far out, and the centre too.", "The shares of the highest filled and the lowest empty state are means over any states that are degenerate with them. Those within 0.3 eV can differ, since a flatter band nearby can outweigh that state.", "The rest of the states lies in shells that aren't named, such as most elements' outer s, or in no orbital, as between the atoms. At the lowest empty state it is so large that the named shells are a poor description. Most metals' empty p shells aren't projected on, so their neighbours' counts and shares take in part of that weight.", "These states are calculated without spin–orbit coupling, which would split Te 5p.", "The remaining notes are on the crystal's structure and ground state.", "r²SCAN+rVV10 puts Cu's and Ag's filled d levels too high, so such a compound's gap is typically 0.6 to 1.1 eV too narrow, and can close."], "values": {"filled_shells": {"Ag 4d": {"electrons_per_atom": 9.9, "centre_eV": -4.03, "lower_mark_eV": -4.8, "upper_mark_eV": -2.4}, "Si 3p": {"electrons_per_atom": 2.5, "centre_eV": null, "lower_mark_eV": null, "upper_mark_eV": -2.0}, "Te 5s": {"electrons_per_atom": 1.8, "centre_eV": -11.47, "lower_mark_eV": -12.9, "upper_mark_eV": -6.2}, "Te 5p": {"electrons_per_atom": 4.5, "centre_eV": -2.94, "lower_mark_eV": -5.7, "upper_mark_eV": -0.7}}, "shares_within_0.3_eV_of_the_valence_band_top_percent": {"Te 5p": 77, "Ag 4d": 17, "Si 3p": 1, "the rest": 4}, "shares_within_0.3_eV_of_the_conduction_band_bottom_percent": {"Te 5p": 46, "Si 3p": 16, "Te 5s": 5, "Ag 4d": 3, "the rest": 31}, "shares_of_the_highest_filled_state_percent": {"Te 5p": 79, "Ag 4d": 18, "Si 3p": 1, "the rest": 2}, "shares_of_the_lowest_empty_state_percent": {"Te 5p": 26, "Te 5s": 20, "Si 3p": 7, "Ag 4d": 1, "the rest": 46}}, "structure": {"cell": {"a": 13.09, "b": 7.636, "c": 7.179}, "sites": [["Ag", "8b", 0.159, 0.1581, 0], ["Si", "4a", 0, 0.3399, 0.472], ["Te", "4a", 0, 0.3473, 0.8393], ["Te", "8b", 0.1593, 0.186, 0.3817]], "relaxed_in": "r²SCAN+rVV10", "starting_structure": "a calculated one from the Alexandria database"}, "ground_state": {"method": "r²SCAN+rVV10", "program": "our DFT code", "energy_above_hull_meV_per_atom": 22, "magnetic_order": "none"}, "notes_on_the_results": {"notes": ["Part of Si 3p lies far down, among the s bands, which pull its lower mark down to −11.7 eV, and can pull its centre too, which comes out at −5.26 eV, so neither is given as a value.", "The remaining notes are on the crystal's structure and ground state.", "Another structure of this formula, one built by analogy with a form of Ag₂SiS₃, in space group P2_1/c, lies 7 meV per atom below the crystal."]}, "run_times": {"this_property": ["Our DFT code, r²SCAN+rVV10 single point with density of states (12 atoms, 100 k-points, 648-point k-mesh for the density of states): 57 s on 16 vCPUs (AMD EPYC)."]}}